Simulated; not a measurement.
{"formula": "Co5Pt", "space_group": "Cmmm", "property": "Bader charges", "method": {"name": "r²SCAN, with Bader's analysis of the density", "program": "our DFT code", "known_error": "In our tests on over 100 crystals, our DFT code's and VASP's mean charges of an element differed by 0.01 e in the median, and by about 0.3 e at most, in perchlorates, where our DFT code's match a calculation with all the electrons."}, "notes": ["Sites are numbered by element in the order of the structure's list, and are given only where an element's atoms differ by 0.05 e or more.", "A Bader charge is not an oxidation state: in a salt it's usually smaller, and in an alloy it also counts how the atoms share the space.", "Our own script averages the atoms' charges, and gives any maximum of the density on a bond between two like atoms of a non-metal or metalloid to those atoms.", "Electrons between the atoms, as in an electride, count as an atom's unless the density has a maximum there.", "The values leave out spin–orbit coupling.", "The remaining notes are on the crystal's structure and ground state.", "r²SCAN puts the magnetic metals Cr, Fe and Co too low in energy beside many of their compounds, so one that has been made can seem unstable, most of all where that element is among its competing phases.", "r²SCAN can give a metal moments that are too large, or that the real one lacks, and can choose the wrong order."], "structure": {"cell": {"a": 3.607, "b": 10.829, "c": 3.608}, "sites": [["Co", "2a", 0, 0, 0], ["Co", "4i", 0, 0.3275, 0], ["Co", "4j", 0, 0.172, 0.5], ["Pt", "2c", 0.5, 0, 0.5]], "relaxed_in": "r²SCAN", "starting_structure": "a calculated one from the Alexandria database"}, "values": {"mean_charges_e": {"Co": 0.19, "Pt": -0.94}, "charges_of_unlike_sites_e": {"Co1": 0.34, "Co2": 0.16, "Co3": 0.14}, "mean_basin_volumes_Å3": {"Co": 10.6, "Pt": 17.2}}, "ground_state": {"method": "r²SCAN", "program": "our DFT code", "energy_above_hull_meV_per_atom": 37, "magnetic_order": "ferromagnetic"}, "run_times": {"this_property": ["Our DFT code, r²SCAN single point with Bader charges (6 atoms, 1,344 k-points, spin-polarised): 2.6 min on 4 vCPUs (AMD EPYC)."]}}